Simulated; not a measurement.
{"property": "adsorption energy beyond DFT", "adsorbate": "aniline", "adsorbate_name": "aniline", "adsorbate_formula": "C6H7N", "surface": "bare anatase TiO₂(101)", "series": ["Adsorption of ammonia and the primary amines, RNH2, on bare anatase TiO₂(101), changing the group R", "Adsorption of substituted benzenes on bare anatase TiO₂(101), changing the substituent", "Adsorption of aniline on bare oxides, changing the oxide", "Adsorption of aniline on bare TiO₂ and SrTiO₃, changing the form and face"], "definition": "The energy of the slab with one adsorbate, less those of the relaxed clean slab and the free adsorbate, so that a negative one means binding. It has no zero-point, thermal or spin–orbit term.", "slab": "The slab was cut from the bulk crystal, with 4 corrugated layers, of which the lowest is held. Its back is bare and relaxed. Its cell has 96 O and 48 Ti, and one adsorbate on one side, which is 0.86 per nm².", "structures": "A value beyond DFT is from single points on r²SCAN+rVV10's lattice and structures, and not at its own minimum. The structure with the adsorbate is the lowest found in which it stays whole, from poses that learned potentials proposed. Its N is bonded to 1 Ti of the surface.", "methods": {"RPA": "Exact exchange and the RPA's correlation on PBEsol's orbitals, with PAW, cutoffs of 570 eV for the orbitals and 200 eV for the response, and the DFT code's own corrections for that cutoff and for the mesh. It takes the whole slab, without spin, in a cell 28 Å high, with the Γ point, and the free adsorbate in a box. rSE adds renormalised single excitations.", "the functionals": "Plane-wave PAW DFT, with a dipole correction and Gaussian smearing of 0.01 eV, extrapolated to none. r²SCAN+rVV10 relaxed the slabs at a cutoff of 570 eV with the Γ point. rev-vdW-DF2, RPBE-D3, HSE06-D3 and ωB97M-V are self-consistent single points on those structures, at 510 eV (570 for ωB97M-V). D3 is the dftd3 library's, with zero damping for RPBE and Becke–Johnson damping for HSE06. The free adsorbate is in a box, at Γ, relaxed from a conformer that the learned potential OrbMol chose. The DFT code's cutoffs are the middle of a smooth edge, and its single points have its search for lower electronic states. The slab's runs have no spin, and that with the adsorbate was tested for a magnetic state."}, "known_errors": {"beyond DFT": "Against 13 measured energies of small molecules on bare TiO₂, RPA+rSE erred by 0.23 eV (29%) on average, nearly all by binding too strongly, which missed our marks; RPA erred by 0.06 eV (8%) on average, which met our marks; r²SCAN+rVV10 erred by 0.14 eV (18%) in the same cases. rSE can overshoot in bonds to a metal with an empty d shell. In 76 adsorptions on covalent faces, mostly weak ones (with a median of 0.4 eV), correcting a cluster to CCSD(T) moved RPA+rSE by 0.03 eV (6%) on average, and the RPA alone lay 0.09 eV (17%) from the result. In tests of convergence alone, a finer mesh or a higher response cutoff moved the RPA by 0.01 eV (1%) on average.", "the functionals": "Against 25 measured energies of small molecules on bare MgO, TiO₂ and ZnO, r²SCAN+rVV10 passed our check. It missed them by 0.12 eV on average (20% of their mean), always binding too strongly, and changes between like cases by 0.08 eV (23%). The other methods' errors in the energies were 9% in rev-vdW-DF2, 17% in RPBE-D3, 24% in HSE06-D3 and 19% in ωB97M-V. In 76 adsorptions of molecules on silicon and, less often, its oxide and nitride, mostly weak ones, the mean differences from our values corrected to CCSD(T) were 8% (0.05 eV) for r²SCAN+rVV10, 10% for rev-vdW-DF2, 12% for ωB97M-V, 15% for RPBE-D3 and 17% for HSE06-D3. In 70 random cases, two searches that were at least as thorough as this one differed by over 0.05 eV in five (by up to 1.2 eV, or about 50%), and in a sixth only one of them found a minimum with the molecule whole. So a lower structure is missed in a few per cent or more. In 25 cases, 1.3 to 2 times the area moved the energy by 0.02 eV on average (1%), and 0.19 at most. In 27 cases on nine crystalline faces, a slab half as thick again moved it by 0.01 eV on average (1%) and 0.08 at most, but on rutile TiO₂(110) the thickness moved it by up to 0.3 eV (12%)."}, "adsorption_energy_eV": {"RPA+rSE": -1.63, "RPA": -1.35, "r²SCAN+rVV10": -1.46, "rev-vdW-DF2": -1.26, "RPBE-D3": -1.33, "HSE06-D3": -1.58, "ωB97M-V": -1.55}, "agreement": "All the methods agree on the sign.", "parts_of_RPA+rSE_eV": {"without_correlation": -0.26, "RPA_correlation": -1.09, "single_excitations": -0.28}, "structure": {"about": "In Å, from the slab's nearest atom, with z along the outward normal.", "cell_ang": [[11.325, 0.0, 0.0], [0.0, 10.247, 0.0], [0.0, 0.0, 34.0]], "adsorbate": ["N 1.48 2.58 1.43", "C 0.30 3.07 2.06", "C 0.31 4.32 2.68", "C -0.87 4.83 3.22", "C -2.06 4.12 3.14", "C -2.06 2.87 2.52", "C -0.89 2.34 1.99", "H 2.32 2.82 1.96", "H 1.45 1.57 1.30", "H 1.22 4.90 2.70", "H -0.85 5.81 3.69", "H -2.97 4.53 3.54", "H -2.98 2.29 2.46", "H -0.89 1.36 1.53"], "nearest_atoms_of_the_slab": ["O 0.00 0.00 0.00", "Ti 1.84 3.47 -0.71", "O 1.84 5.12 0.09", "O 1.85 1.55 -1.40", "O -0.07 3.02 -0.79", "O 3.74 2.97 -0.56", "O 3.70 -0.02 0.05", "O -1.95 1.52 -1.36", "Ti -0.05 1.17 -1.47", "Ti -1.95 3.49 -0.80", "O -3.84 2.97 -0.57", "O -1.91 5.10 0.05", "O -3.83 -0.03 0.05", "Ti 3.72 1.15 -1.38"]}, "run_times": ["the RPA on PBEsol's orbitals, in the DFT code, 3 runs (14 to 158 atoms): 38 to 82 s each on one H200."]}